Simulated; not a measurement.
{"series": "Sr on Hf's site in different crystals", "what_changes": "the host, in order of its band gap", "about": "These values are gathered from the members' own records, and the series may have further members that aren't given here. A pair of members is compared in the methods that have both. The methods disagree on it if two put it in opposite orders, each by more than any stated margin, and it's otherwise too close to tell if one is within that margin. Signs are counted likewise. A percentage is null where the mean size is within the margin. Agreement between methods doesn't show that they're right.", "quantities": [{"quantity": "the donor level, at which it stops being positive, in eV below the conduction-band bottom", "methods_and_checks": ["Each member is one guest atom in a supercell at one k-point, corrected for the cell's size, and usually by a larger cell in r²SCAN, which in narrow gaps has four. With VASP its structures were searched for in PBEsol and relaxed in r²SCAN, with rVV10 where that is named. The hybrids HSE06 and DD-RSH-CAM, in our DFT code, start mainly from those and from each other's, and r²SCAN's levels are set against HSE06's band edges, so the three aren't independent. Spin–orbit coupling is left out. Where an element has several sites, members may be on different ones. A value that isn't settled is left out, and the members' own records have further doubts. On 104 measured levels r²SCAN was 14% of the gap off on average, which passed our mark. It missed on 3d metals on a site and in Ge. On 105 measured levels HSE06 was 13% of the gap off on average, which passed our mark. It missed on 3d metals on a site, on interstitials and in Ge. On 98 measured levels DD-RSH-CAM was 16% of the gap off on average, which passed our mark. It missed on 3d metals on a site, on interstitials, in Ge, on single acceptors, on interstitial hydrogen and on 3d metals. The tests of the method as it's run here weren't blind: the calculation, and our rules for which values count, were refined after results on those cases had been seen, though nothing was fitted to them. In earlier blind tests against measurement, all three passed our mark on hydrogen and missed it on single donors, and r²SCAN passed it on 3d metals and missed it on single acceptors. A level in the gap is never negative, so the tally of signs says nothing here."], "members": [{"member": "HfS2 (P-3m1)", "note": "It is (+2/0) in each method. At a charge of −1 the larger supercell gave no usable energy for its lowest state.", "r²SCAN+rVV10": 1.72, "HSE06": 1.65, "DD-RSH-CAM": 1.72}, {"member": "HfZrO4 (Cmmm)", "note": "It is (+1/−2) in HSE06. It is (+1/−1) in DD-RSH-CAM. None is counted, though there may be one, in r²SCAN.", "HSE06": 4.68, "DD-RSH-CAM": 5.16}, {"member": "HfZrO4 (P-1)", "note": "None is counted, though there may be one, in r²SCAN and HSE06.", "DD-RSH-CAM": 5.1}, {"member": "HfZrO4 (P2_1)", "note": "None is counted, though there may be one, in each method."}, {"member": "HfO2 (P2_1/c)", "note": "None is counted, though there may be one, in r²SCAN and HSE06.", "DD-RSH-CAM": 5.44}, {"member": "HfO2 (Pca2_1)", "note": "None is counted, though there may be one, in r²SCAN. It isn't settled in HSE06 and DD-RSH-CAM. It was also given starting structures that our other runs suggested, which other members may have lacked."}, {"member": "HfSiO4 (I4_1/amd)", "note": "None is counted, though there may be one, in each method."}], "agreement": {"margin": 0.05, "all methods": {"on_each_member's_sign": {"agree": 2, "disagree": 0}, "on_each_pair's_order": {"agree": 1, "disagree": 0}}, "HSE06 against DD-RSH-CAM": {"on_each_member's_sign": {"agree": 2, "disagree": 0}, "on_each_pair's_order": {"agree": 1, "disagree": 0}, "mean_difference": -0.275, "mean_absolute_difference_as_percent_of_the_mean_size": 8.0, "mean_absolute_difference_in_changes_between_members_as_percent_of_their_mean_size": 11.9}}}, {"quantity": "the acceptor level, at which it turns negative, in eV above the valence-band top", "methods_and_checks": ["Each member is one guest atom in a supercell at one k-point, corrected for the cell's size, and usually by a larger cell in r²SCAN, which in narrow gaps has four. With VASP its structures were searched for in PBEsol and relaxed in r²SCAN, with rVV10 where that is named. The hybrids HSE06 and DD-RSH-CAM, in our DFT code, start mainly from those and from each other's, and r²SCAN's levels are set against HSE06's band edges, so the three aren't independent. Spin–orbit coupling is left out. Where an element has several sites, members may be on different ones. A value that isn't settled is left out, and the members' own records have further doubts. On 104 measured levels r²SCAN was 14% of the gap off on average, which passed our mark. It missed on 3d metals on a site and in Ge. On 105 measured levels HSE06 was 13% of the gap off on average, which passed our mark. It missed on 3d metals on a site, on interstitials and in Ge. On 98 measured levels DD-RSH-CAM was 16% of the gap off on average, which passed our mark. It missed on 3d metals on a site, on interstitials, in Ge, on single acceptors, on interstitial hydrogen and on 3d metals. The tests of the method as it's run here weren't blind: the calculation, and our rules for which values count, were refined after results on those cases had been seen, though nothing was fitted to them. In earlier blind tests against measurement, all three passed our mark on hydrogen and missed it on single donors, and r²SCAN passed it on 3d metals and missed it on single acceptors. A level in the gap is never negative, so the tally of signs says nothing here."], "members": [{"member": "HfS2 (P-3m1)", "note": "It is (0/−2) in HSE06 and DD-RSH-CAM. It isn't settled in r²SCAN+rVV10. At a charge of −1 the larger supercell gave no usable energy for its lowest state.", "HSE06": 0.43, "DD-RSH-CAM": 0.56}, {"member": "HfZrO4 (Cmmm)", "note": "It is (+1/−2) in HSE06. It is (+1/−1) in DD-RSH-CAM. It isn't settled in r²SCAN.", "HSE06": 0.68, "DD-RSH-CAM": 1.36}, {"member": "HfZrO4 (P-1)", "note": "It is (0/−2) in HSE06 and DD-RSH-CAM. It isn't settled in r²SCAN.", "HSE06": 1.27, "DD-RSH-CAM": 1.98}, {"member": "HfZrO4 (P2_1)", "note": "It is (0/−2) in HSE06 and DD-RSH-CAM. It isn't settled in r²SCAN.", "HSE06": 1.22, "DD-RSH-CAM": 1.92}, {"member": "HfO2 (P2_1/c)", "note": "It is (0/−2) in HSE06 and DD-RSH-CAM. It isn't settled in r²SCAN.", "HSE06": 1.25, "DD-RSH-CAM": 1.97}, {"member": "HfO2 (Pca2_1)", "note": "It is (0/−2) in HSE06 and DD-RSH-CAM. It isn't settled in r²SCAN. It was also given starting structures that our other runs suggested, which other members may have lacked.", "HSE06": 1.19, "DD-RSH-CAM": 1.9}, {"member": "HfSiO4 (I4_1/amd)", "note": "It is (0/−2) in HSE06. It isn't settled in r²SCAN.", "HSE06": 0.89, "DD-RSH-CAM": 1.86}], "agreement": {"margin": 0.05, "DD-RSH-CAM against HSE06": {"on_each_member's_sign": {"agree": 7, "disagree": 0}, "on_each_pair's_order": {"agree": 16, "disagree": 0, "too_close_to_tell": 5}, "mean_difference": 0.66, "mean_absolute_difference_as_percent_of_the_mean_size": 66.7, "mean_absolute_difference_in_changes_between_members_as_percent_of_their_mean_size": 65.4}}}, {"quantity": "formation energy from the elements at 0 K, with the Fermi level in mid-gap, in eV", "methods_and_checks": ["The guest comes from its element at 0 K, and any atom that it replaces returns to its own, so no compound limits their chemical potentials. The Fermi level is in the middle of HSE06's gap, and each method has its own lowest charge there. The elements have r²SCAN's structures and magnetic orders in each method, but for weak moments and moves worth under 0.05 eV, and any change that r²SCAN found in a larger supercell is added in each. Unless it's noted otherwise, the r²SCAN and rev-vdW-DF2 values are VASP's, shifted by our DFT code's difference from it on single points in r²SCAN. The HSE06 value comes from the same code and supercells as its levels, with no dispersion forces. The rev-vdW-DF2 value comes from single points in VASP on r²SCAN's structures and spins, at each charge within 0.5 eV of the lowest in r²SCAN. HSE06's and rev-vdW-DF2's formation energies haven't been checked against measurements."], "members": [{"member": "HfS2 (P-3m1)", "note": "HSE06's value rests on elemental Hf, and a hybrid is poorly suited to a metal with partly filled d bands. At a charge of −1 the larger supercell gave no usable energy for its lowest state.", "HSE06": 2.78}, {"member": "HfZrO4 (Cmmm)", "note": "HSE06's value rests on elemental Hf, and a hybrid is poorly suited to a metal with partly filled d bands.", "r²SCAN": 4.41, "HSE06": 4.43, "rev-vdW-DF2": 3.98}, {"member": "HfZrO4 (P-1)", "note": "HSE06's value rests on elemental Hf, and a hybrid is poorly suited to a metal with partly filled d bands.", "r²SCAN": 4.87, "HSE06": 4.94, "rev-vdW-DF2": 4.38}, {"member": "HfZrO4 (P2_1)", "note": "HSE06's value rests on elemental Hf, and a hybrid is poorly suited to a metal with partly filled d bands.", "r²SCAN": 4.23, "HSE06": 4.29, "rev-vdW-DF2": 3.77}, {"member": "HfO2 (P2_1/c)", "note": "HSE06's value rests on elemental Hf, and a hybrid is poorly suited to a metal with partly filled d bands.", "r²SCAN": 4.69, "HSE06": 4.87, "rev-vdW-DF2": 4.33}, {"member": "HfO2 (Pca2_1)", "note": "HSE06's value rests on elemental Hf, and a hybrid is poorly suited to a metal with partly filled d bands. It was also given starting structures that our other runs suggested, which other members may have lacked.", "r²SCAN": 3.95, "HSE06": 4.18, "rev-vdW-DF2": 3.62}, {"member": "HfO2 (P4_2/nmc)", "note": "HSE06's value rests on elemental Hf, and a hybrid is poorly suited to a metal with partly filled d bands.", "r²SCAN": 3.35, "HSE06": 3.61, "rev-vdW-DF2": 3.1}, {"member": "HfSiO4 (I4_1/amd)", "note": "HSE06's value rests on elemental Hf, and a hybrid is poorly suited to a metal with partly filled d bands.", "r²SCAN": 4.23, "HSE06": 4.32, "rev-vdW-DF2": 4.1}], "agreement": {"margin": 0.1, "all methods": {"on_each_member's_sign": {"agree": 7, "disagree": 0}, "on_each_pair's_order": {"agree": 18, "disagree": 1, "too_close_to_tell": 2}}, "r²SCAN against HSE06": {"on_each_member's_sign": {"agree": 7, "disagree": 0}, "on_each_pair's_order": {"agree": 19, "disagree": 0, "too_close_to_tell": 2}, "mean_difference": -0.13, "mean_absolute_difference_as_percent_of_the_mean_size": 3.0, "mean_absolute_difference_in_changes_between_members_as_percent_of_their_mean_size": 21.2}, "rev-vdW-DF2 against HSE06": {"on_each_member's_sign": {"agree": 7, "disagree": 0}, "on_each_pair's_order": {"agree": 18, "disagree": 1, "too_close_to_tell": 2}, "mean_difference": -0.48, "mean_absolute_difference_as_percent_of_the_mean_size": 11.0, "mean_absolute_difference_in_changes_between_members_as_percent_of_their_mean_size": 23.0}}}]}